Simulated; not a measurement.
{"formula": "CrP4", "space_group": "C2/c", "property": "shifts of the vibrations at Γ with pressure", "method": {"name": "harmonic modes at Γ, from force constants by displacements in r²SCAN, in cells with 1% less and more volume, with the shape and atoms relaxed, in the same magnetic order", "program": "The DFT code, with our own scripts for the modes and their slopes", "known_error": "We haven't tested a magnet's slopes against measurement, but in 14 insulators without moments, half of 62 measured slopes, all under 10 cm⁻¹ per GPa, were met within 0.4."}, "notes": ["A Grüneisen parameter is −d ln ν/d ln V, and a slope is that times the frequency over the bulk modulus, both at zero pressure and 0 K.", "In our tests, two codes' Grüneisen parameters differed by up to 0.15 for lines above 170 cm⁻¹, and mostly by up to 0.4 for those from 90 to 150, and none under 90 was compared. For a line near 90 cm⁻¹ that pressure softens fast, they were −5.9 and −4.4.", "Polar modes are taken at their transverse frequencies.", "The cell's angles change too, so the axes' changes needn't add up to the volume's.", "The remaining notes are on the crystal's structure and ground state.", "r²SCAN can choose the wrong magnetic order, or give one to a crystal that really has none."], "caution": "The crystal's structure or ground state is in some doubt; see the notes after the results.", "values": {"highest_mode_slope_cm-1_per_GPa": 5.0, "highest_mode_gruneisen_parameter": 0.84, "least_gruneisen_parameter_of_modes_from_50_cm-1": 0.33, "modes": [{"frequency_cm-1": 151, "symmetry": "Ag", "allowed_in": "Raman", "gruneisen_parameter": 1.0, "slope_cm-1_per_GPa": 1.6, "kinetic_energy_and_motion": "P 71%, Cr 29%"}, {"frequency_cm-1": 152, "symmetry": "Bg", "allowed_in": "Raman", "gruneisen_parameter": 0.9, "slope_cm-1_per_GPa": 1.5, "kinetic_energy_and_motion": "P 62%, Cr 38%"}, {"frequency_cm-1": 170, "symmetry": "Bg", "allowed_in": "Raman", "gruneisen_parameter": 0.45, "slope_cm-1_per_GPa": 0.9, "kinetic_energy_and_motion": "Cr 58%, P 42%"}, {"frequency_cm-1": 204, "symmetry": "Bu", "allowed_in": "infrared", "gruneisen_parameter": 0.63, "slope_cm-1_per_GPa": 1.5, "kinetic_energy_and_motion": "P 86%"}, {"frequency_cm-1": 233, "symmetry": "Au", "allowed_in": "infrared", "gruneisen_parameter": 0.33, "slope_cm-1_per_GPa": 0.9, "kinetic_energy_and_motion": "P 98%"}, {"frequency_cm-1": 263, "symmetry": "Bg", "allowed_in": "Raman", "gruneisen_parameter": 0.46, "slope_cm-1_per_GPa": 1.4, "kinetic_energy_and_motion": "P 78%, Cr 22%"}, {"frequency_cm-1": 263, "symmetry": "Bu", "allowed_in": "infrared", "gruneisen_parameter": 0.69, "slope_cm-1_per_GPa": 2.1, "kinetic_energy_and_motion": "P 82%, Cr 18%"}, {"frequency_cm-1": 296, "symmetry": "Bg", "allowed_in": "Raman", "gruneisen_parameter": 1.72, "slope_cm-1_per_GPa": 5.8, "kinetic_energy_and_motion": "P 66%, Cr 34%; stretches Cr–P"}, {"frequency_cm-1": 300, "symmetry": "Bu", "allowed_in": "infrared", "gruneisen_parameter": 0.83, "slope_cm-1_per_GPa": 2.8, "kinetic_energy_and_motion": "P 94%"}, {"frequency_cm-1": 300, "symmetry": "Ag", "allowed_in": "Raman", "gruneisen_parameter": 0.8, "slope_cm-1_per_GPa": 2.7, "kinetic_energy_and_motion": "P 92%"}, {"frequency_cm-1": 322, "symmetry": "Bg", "allowed_in": "Raman", "gruneisen_parameter": 0.75, "slope_cm-1_per_GPa": 2.7, "kinetic_energy_and_motion": "P 97%"}, {"frequency_cm-1": 324, "symmetry": "Au", "allowed_in": "infrared", "gruneisen_parameter": 1.19, "slope_cm-1_per_GPa": 4.4, "kinetic_energy_and_motion": "P 81%, Cr 19%; stretches Cr–P"}, {"frequency_cm-1": 328, "symmetry": "Ag", "allowed_in": "Raman", "gruneisen_parameter": 1.49, "slope_cm-1_per_GPa": 5.5, "kinetic_energy_and_motion": "Cr 59%, P 41%; stretches Cr–P"}, {"frequency_cm-1": 331, "symmetry": "Bu", "allowed_in": "infrared", "gruneisen_parameter": 1.6, "slope_cm-1_per_GPa": 6.0, "kinetic_energy_and_motion": "P 52%, Cr 48%; stretches Cr–P"}, {"frequency_cm-1": 338, "symmetry": "Bg", "allowed_in": "Raman", "gruneisen_parameter": 1.48, "slope_cm-1_per_GPa": 5.7, "kinetic_energy_and_motion": "P 57%, Cr 43%; stretches Cr–P"}, {"frequency_cm-1": 362, "symmetry": "Bu", "allowed_in": "infrared", "gruneisen_parameter": 1.47, "slope_cm-1_per_GPa": 6.0, "kinetic_energy_and_motion": "Cr 54%, P 46%; stretches Cr–P"}, {"frequency_cm-1": 363, "symmetry": "Au", "allowed_in": "infrared", "gruneisen_parameter": 1.25, "slope_cm-1_per_GPa": 5.1, "kinetic_energy_and_motion": "P 53%, Cr 47%; stretches Cr–P"}, {"frequency_cm-1": 420, "symmetry": "Au", "allowed_in": "infrared", "gruneisen_parameter": 1.35, "slope_cm-1_per_GPa": 6.5, "kinetic_energy_and_motion": "P 100%; stretches P–P"}, {"frequency_cm-1": 427, "symmetry": "Bu", "allowed_in": "infrared", "gruneisen_parameter": 1.25, "slope_cm-1_per_GPa": 6.0, "kinetic_energy_and_motion": "P 100%; stretches P–P"}, {"frequency_cm-1": 433, "symmetry": "Ag", "allowed_in": "Raman", "gruneisen_parameter": 1.09, "slope_cm-1_per_GPa": 5.3, "kinetic_energy_and_motion": "P 98%; stretches P–P"}, {"frequency_cm-1": 438, "symmetry": "Bg", "allowed_in": "Raman", "gruneisen_parameter": 1.04, "slope_cm-1_per_GPa": 5.2, "kinetic_energy_and_motion": "P 99%; stretches P–P"}, {"frequency_cm-1": 446, "symmetry": "Ag", "allowed_in": "Raman", "gruneisen_parameter": 0.75, "slope_cm-1_per_GPa": 3.8, "kinetic_energy_and_motion": "P 99%; stretches P–P"}, {"frequency_cm-1": 447, "symmetry": "Bg", "allowed_in": "Raman", "gruneisen_parameter": 0.98, "slope_cm-1_per_GPa": 5.0, "kinetic_energy_and_motion": "P 100%; stretches P–P"}, {"frequency_cm-1": 458, "symmetry": "Au", "allowed_in": "infrared", "gruneisen_parameter": 1.18, "slope_cm-1_per_GPa": 6.1, "kinetic_energy_and_motion": "P 97%; stretches P–P"}, {"frequency_cm-1": 477, "symmetry": "Ag", "allowed_in": "Raman", "gruneisen_parameter": 1.18, "slope_cm-1_per_GPa": 6.4, "kinetic_energy_and_motion": "P 99%; stretches P–P"}, {"frequency_cm-1": 481, "symmetry": "Au", "allowed_in": "infrared", "gruneisen_parameter": 0.99, "slope_cm-1_per_GPa": 5.4, "kinetic_energy_and_motion": "P 100%; stretches P–P"}, {"frequency_cm-1": 518, "symmetry": "Ag", "allowed_in": "Raman", "gruneisen_parameter": 0.84, "slope_cm-1_per_GPa": 5.0, "kinetic_energy_and_motion": "P 99%; stretches P–P"}], "bulk_modulus_GPa": 88, "percent_change_of_axes_for_1_percent_of_volume": {"a": 0.2, "b": 0.3, "c": 0.57}}, "measured": ["Measured: bulk modulus 132.3 GPa (powder, X-ray diffraction in a diamond anvil cell)."], "structure": {"cell": {"a": 5.188, "b": 10.848, "c": 5.924, "beta": 111.21}, "sites": [["Cr", "4e", 0, 0.0699, 0.25], ["P", "8f", 0.2269, 0.2729, 0.8115], ["P", "8f", 0.2273, 0.4163, 0.319]], "relaxed_in": "r²SCAN", "starting_structure": "a calculated one from the Materials Project"}, "ground_state": {"method": "r²SCAN", "program": "dft", "energy_above_hull_meV_per_atom": 0, "magnetic_order": "antiferromagnetic"}, "notes_on_the_results": {"notes": ["A separate calculation of its harmonic spectrum, by frozen waves, found no imaginary mode at its own wavevectors.", "The remaining notes are on the crystal's structure and ground state.", "Calculated moments can open a gap as narrow as this crystal's in one that is really a metal, as r²SCAN's do in TaSe₂, though a real gap may also be wider."]}, "run_times": {"this_property": ["r²SCAN relaxation in a fixed cell, 7 runs (20 atoms, 126 k-points, spin-polarised): from 11 s (1 step) to 24 s (4 steps) on 16 vCPUs (AMD EPYC), summing to 2.2 min.", "r²SCAN finite-difference Γ-point phonons with their ground state, 3 runs (20 atoms, 126 k-points, spin-polarised): 5.2 to 7.3 min each on 16 vCPUs (AMD EPYC), summing to 19 min.", "Together these used 5.8 vCPU-hours."]}}